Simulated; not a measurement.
{"formula": "Ag2SnSiS4", "space_group": "Pmn2_1", "property": "Seebeck coefficient against doping and temperature", "of": {"carriers": "holes"}, "method": {"name": "Boltzmann equation at a constant relaxation time, on HSE06's bands with spin–orbit coupling, as our own script fitted them to its levels and r²SCAN's", "program": "The DFT code and BoltzTraP2 26.3.1", "known_error": "In our only tests with gaps over 1 eV in r²SCAN, on three oxides and TiCoSb, whose gaps reach 2.2 eV, it fell short of all 14 measured coefficients, typically by a third. Our checks add no k-points between the lines that a note describes, so a value can occasionally be off by several times what they show, above all where many bands cross near an edge, as in a supercell."}, "notes": ["Each mass is that of one parabolic band with as many holes and the same conductivity or Seebeck coefficient.", "While one sign of carrier conducts, the coefficient depends on how the relaxation time changes with energy, and not on its length. The second set of values has scattering in proportion to the density of states, which in doped crystals missed measurements by more, nearly always falling short, and sometimes had the wrong sign.", "The highest power factor is sought among the dopings of 10¹⁷ to 10²¹ per cm³ that give the coefficient the carriers' own sign, and leave the Fermi level within 0.5 eV of the gap.", "Doping only moves the Fermi level in the static crystal's bands, which is crude at 10²¹ per cm³. Phonon drag and polarons are left out, and whether the crystal can be so doped or so heated isn't calculated.", "The remaining notes are on the crystal's structure and ground state.", "r²SCAN puts Cu's and Ag's filled d levels too high, so such a compound's gap is typically 0.6 to 1.1 eV too narrow, and can close."], "caution": "Some of these results are doubtful; see the notes after them.", "values": {"net_doping_per_cm3": [1e+18, 1e+19, 1e+20, 1e+21], "seebeck_coefficient_microvolt_per_K": {"300 K": [592, 395, 202, 48], "600 K": [666, 468, 271, 93], "900 K": [708, 510, 312, 125]}, "seebeck_coefficient_with_scattering_by_density_of_states_microvolt_per_K": {"300 K": [533, 338, 165, 23], "600 K": [626, 428, 234, 55], "900 K": [668, 469, 272, 84]}, "seebeck_coefficient_by_axis_microvolt_per_K": {"a": {"300 K": [598, 400, 206, 49], "600 K": [669, 470, 273, 93], "900 K": [708, 510, 312, 122]}, "b": {"300 K": [575, 378, 190, 40], "600 K": [653, 454, 258, 82], "900 K": [695, 497, 300, 114]}, "c": {"300 K": [null, null, null, null], "600 K": [null, null, null, null], "900 K": [null, null, null, 290]}}, "conductivity_over_relaxation_time_1e18_per_ohm_m_s": {"300 K": [0.052, 0.52, 5.2, 44], "600 K": [0.048, 0.48, 4.8, 41], "900 K": [0.043, 0.43, 4.3, 37]}, "conductivity_over_relaxation_time_by_axis_1e18_per_ohm_m_s": {"a": {"300 K": [0.12, 1.2, 12, 110], "600 K": [0.12, 1.2, 12, 100], "900 K": [0.11, 1.0, 10, 90]}, "b": {"300 K": [0.033, 0.32, 3.1, 22], "600 K": [0.027, 0.27, 2.6, 20], "900 K": [0.023, 0.23, 2.2, 18]}, "c": {"300 K": [null, null, null, null], "600 K": [null, null, null, null], "900 K": [null, null, null, 2.9]}}, "fermi_level_below_the_valence_band_top_eV": {"300 K": [-0.11, -0.04, 0.02, 0.18], "600 K": [-0.27, -0.15, -0.03, 0.16], "900 K": [-0.46, -0.28, -0.1, 0.14]}, "conductivity_mass_in_electron_masses": {"300 K": [0.54, 0.54, 0.54, 0.64], "600 K": [0.58, 0.58, 0.59, 0.68], "900 K": [0.65, 0.65, 0.66, 0.76]}, "seebeck_mass_in_electron_masses": {"300 K": [2.2, 2.2, 2.1, 1.6], "600 K": [1.9, 1.9, 1.9, 1.7], "900 K": [1.8, 1.8, 1.7, 1.6]}, "highest_power_factor_over_relaxation_time_1e10_W_per_m_K2_s": {"300 K": 23, "600 K": 45, "900 K": 64}, "doping_at_that_power_factor_per_cm3": {"300 K": 2e+20, "600 K": 4e+20, "900 K": 5e+20}, "seebeck_coefficient_at_that_power_factor_microvolt_per_K": {"300 K": 160, "600 K": 167, "900 K": 175}, "gap_of_these_bands_eV": 2.39}, "structure": {"cell": {"a": 9.064, "b": 6.502, "c": 6.184}, "sites": [["Ag", "4b", 0.2521, 0.2034, 0], ["Sn", "2a", 0, 0.2665, 0.4628], ["Si", "2a", 0, 0.6645, 1.0016], ["S", "2a", 0, 0.3521, 0.8879], ["S", "2a", 0, 0.6562, 0.3525], ["S", "4b", 0.1954, 0.8149, 0.9045]], "relaxed_in": "r²SCAN", "starting_structure": "a calculated one from the Alexandria database"}, "ground_state": {"method": "r²SCAN", "program": "dft", "energy_above_hull_meV_per_atom": 11, "magnetic_order": "none"}, "notes_on_the_results": {"notes": ["The bands are r²SCAN's, corrected by a fit to HSE06's own levels at 38 k-points. Near the edges the fit misses a point that is left out of it by about 5 meV, on average.", "The bands have a gap of 2.39 eV, against a gap of 1.95 eV in r²SCAN with spin–orbit coupling.", "Within 0.3 eV of their top, the valence bands have maxima at the zone-boundary point k = (0.5, 0.5, 0) (one valley, shared by 2 bands). Here k is in the reciprocal axes of the conventional cell. Valleys with a barrier of under 15 meV between them count as one. Where two bands cross, the interpolation can make the crossing look like a valley.", "The sums count the calculated bands' states within 1.2 eV of the band edges, with BoltzTraP2's limit on the Fermi function's argument (fd._FD_XMAX) set to 60. For the second set, our script finds the mean squared velocity at each energy in bins of 0.005 meV, on up to eight randomly shifted k-meshes.", "BoltzTraP2 interpolated the bands from 1,781 k-points that symmetry leaves distinct, and misses further points near the edges by about 2 meV. The crystal's lattice planes lie up to 9.1 Å apart, so each k-point near a band edge was put on a line of 16 across the zone, at right angles to those planes. As a check, the sums were repeated with lines of half as many, and with a Fourier series that is smoother from one line to the next, each time with other random shifts. That changes the given tables of Seebeck coefficients and conductivities by 3% or less, with a coefficient's size taken as at least 86 μV/K and at most 500. The values along an axis are null wherever it conducts under 2% as well as the best, since the fit's errors of a few meV can exceed the bands' own dispersion along it.", "The values without an axis are for grains of all orientations side by side. It can conduct under 5% as well along c as it does at best, so the coefficient there is of little use."]}, "run_times": {"this_property": ["r²SCAN+SOC single point with band energies, 11 runs (16 atoms, 24 k-points): from 12 s (bands at 14 k-points) to 83 s (bands at 84 k-points) on 16 vCPUs, summing to 7.2 min.", "Gaussian-process model of a hybrid's correction to the bands, 3 runs: 4 to 5 s each on 4 vCPUs (Intel Xeon), summing to 14 s.", "HSE06+SOC single point with band energies, 4 runs (16 atoms, 18 k-points, light settings): from 2.1 min (bands at 6 k-points) to 4.9 min (bands at 9 k-points) on 32 vCPUs (Intel Xeon), summing to 13 min.", "r²SCAN+SOC single point with band energies, 15 runs (16 atoms, 24 k-points): from 64 s (bands at 91 k-points) to 5.3 min (bands at 92 k-points) on 16 vCPUs (Intel Xeon), summing to 50 min.", "BoltzTraP2, band interpolation and Boltzmann transport, 3 runs (16 atoms, 24 bands): from 43 s (983 irreducible k-points) to 59 s (1,781 irreducible k-points) on 4 vCPUs (AMD EPYC), summing to 2.5 min.", "BoltzTraP2, band interpolation and search for valleys (16 atoms, 24 bands, 420 irreducible k-points): 10 s on 4 vCPUs (AMD EPYC).", "Together these used 23 vCPU-hours."]}}